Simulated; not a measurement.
{"material": "amorphous Ge₂₀Se₆₄S₁₆", "family": "selector and phase-change alloys", "design": {"base": "Se", "second": "Ge", "second_percent": 20, "third": "S", "third_percent": 16, "fourth": null, "fourth_percent": 0}, "nominal_atomic_percent": {"Ge": 20.0, "S": 16.0, "Se": 64.0}, "method": "One cell of this glass, which learned potentials quenched from the melt and DFT then relaxed. One cell's values scatter about the glass's. The melts were cooled under a load, which was chosen to bring six trial glasses near their measured densities. So fast a quench leaves more disorder than a real glass has, and the composition may really crystallise or unmix. VASP then calculated the cells in r²SCAN+rVV10 at one k-point, without spin. A cell counts as relaxed if no force is over 0.15 eV/Å. A learned potential proposes how the ions follow a strain or a field, and directions in which it slides are pinned. That can leave one cell's modulus a fifth too high. The moduli are Voigt's averages, an upper bound. Neighbours are counted within 0.4 Å of the sum of their covalent radii but not across four-membered rings, and their means are over the atoms. The mean bond length averages each kind of bond's median. The formation energy is from the elements' crystals and molecules, whose runs had their own cutoff and k-meshes, with no correction. The electrons' responses are plain r²SCAN's. The spectrum is of independent electrons on a finer mesh, with the empty bands raised by HSE06's shift. Tauc's line is fitted where α is 100,000 to 400,000 per cm. The index is at 1550 nm, from that spectrum alone. The index leaves out the defects' absorption, below the Tauc gap or under 0.25 eV in r²SCAN. A nearly gapless cell's index can be a fifth from the others'.", "check_against_measurements": {"summary": "Against measurements on chalcogenide films and glasses, this method's mean error, and its root-mean-square error in a change, were: density 3% low and 4% (32 cases, and 1 with no value); Young's modulus 14% low and 20% (32 cases); index 7% high and 11% (18 cases); dielectric constant κ 4% high and 24% (8 cases, and 2 with no value); Tauc gap 22% low and 29% (27 cases). Over amorphous materials of all sorts, they were 1% high and 2% for 50 bond lengths, and 1% high and 13% for 53 coordination numbers. Between like materials the Tauc gap did no better than predicting no change. There were too few cases to judge dielectric constant κ. No formation energy or thermal conductivity was compared.", "properties": {"density": {"bar": "met", "least_change_taken_as_resolved": "10%"}, "Young's modulus": {"bar": "missed, with an error in a change of 20%, against a bar of 13% and 44% for predicting no change", "least_change_taken_as_resolved": "22%"}, "refractive index": {"bar": "missed, with an error in a change of 11%, against a bar of 3.5% and 22% for predicting no change", "least_change_taken_as_resolved": "13%"}, "mean bond length": {"bar": "missed, with an error in a change of 2.7% among films, against a bar of 2% and 22% for predicting no change", "least_change_taken_as_resolved": "4%"}, "mean coordination number": {"bar": "missed, with an error in a change of 13% (15% among films), against a bar of 10% and 69% for predicting no change", "least_change_taken_as_resolved": "17%"}}, "failed": {"Tauc gap, between like materials": "an error in a change of 29%, against a bar of 9% and 24% for predicting no change"}}, "atoms_in_the_cell": {"Ge": 20, "S": 16, "Se": 64}, "density_g_per_cm3": 3.859, "youngs_modulus_gpa": 12.043, "mean_coordination": 2.4, "mean_bond_length_angstrom": 2.335, "formation_energy_ev_per_atom": -0.109, "bulk_modulus_gpa": 9.843, "shear_modulus_gpa": 4.646, "failures": [], "structure_from_the_learned_potential": {"cubic_cell_side_angstrom": 14.464, "positions_angstrom": {"Ge": [[14.394, 4.008, 1.298], [6.826, 12.402, 6.101], [2.575, 5.317, 3.161], [5.568, 14.107, 3.229], [11.215, 8.448, 12.984], [10.473, 8.422, 3.335], [12.493, 13.163, 2.726], [8.428, 1.196, 1.751], [11.86, 2.173, 3.031], [3.649, 8.079, 11.119], [11.132, 10.895, 10.499], [7.916, 5.057, 7.977], [8.774, 12.785, 8.94], [10.384, 8.17, 6.29], [5.304, 2.933, 8.071], [4.115, 8.921, 0.074], [3.825, 11.117, 3.079], [3.711, 0.851, 9.976], [12.604, 10.321, 1.521], [3.772, 12.821, 12.375]], "S": [[1.99, 12.203, 13.597], [1.317, 2.378, 1.897], [2.205, 6.718, 10.05], [5.379, 11.254, 12.225], [4.837, 0.207, 13.081], [10.293, 9.965, 4.913], [2.817, 6.442, 5.065], [5.559, 7.35, 12.035], [6.583, 2.377, 1.308], [5.71, 0.981, 9.016], [10.406, 11.325, 8.439], [12.542, 4.247, 2.537], [5.115, 13.677, 5.393], [10.138, 5.243, 7.915], [12.383, 7.143, 11.593], [4.618, 5.247, 2.175]], "Se": [[11.546, 4.173, 13.712], [3.616, 8.324, 7.544], [12.145, 2.456, 8.48], [9.875, 2.197, 11.058], [1.178, 5.635, 11.707], [1.092, 9.782, 5.178], [5.864, 10.558, 14.248], [12.716, 8.241, 2.616], [9.553, 2.357, 3.543], [8.605, 13.101, 11.267], [5.952, 6.119, 3.723], [9.629, 9.329, 11.481], [7.685, 13.46, 2.342], [12.366, 0.621, 1.328], [9.619, 1.029, 14.194], [13.169, 1.493, 4.904], [6.611, 12.001, 8.414], [14.35, 11.773, 2.199], [2.069, 2.077, 8.743], [10.019, 7.1, 0.084], [13.136, 13.727, 8.886], [1.354, 8.98, 7.369], [7.088, 3.329, 6.572], [1.75, 3.202, 3.897], [4.686, 5.301, 5.54], [10.746, 11.72, 2.031], [8.737, 8.421, 8.021], [5.008, 6.726, 14.103], [2.675, 11.524, 5.144], [7.266, 4.654, 10.213], [1.068, 6.092, 1.517], [3.703, 1.845, 12.132], [6.514, 10.165, 5.389], [1.075, 14.205, 13.854], [2.463, 9.143, 12.869], [13.359, 4.354, 9.169], [12.639, 8.038, 7.159], [13.368, 6.183, 5.898], [12.317, 13.777, 5.032], [8.173, 2.181, 12.639], [7.028, 7.096, 7.114], [9.975, 6.511, 4.629], [10.856, 3.48, 6.787], [6.165, 10.559, 3.13], [5.548, 2.025, 3.229], [3.777, 13.219, 1.943], [13.596, 14.165, 12.584], [10.9, 4.318, 11.521], [4.357, 9.548, 9.392], [13.83, 3.437, 13.545], [3.317, 2.669, 6.818], [9.017, 8.727, 1.446], [2.751, 9.268, 1.998], [14.214, 11.715, 8.605], [3.148, 13.043, 10.113], [14.219, 0.634, 10.46], [13.369, 10.141, 10.226], [9.142, 0.245, 7.613], [0.271, 5.024, 7.4], [4.998, 4.717, 9.615], [14.354, 7.284, 12.698], [10.882, 12.876, 11.813], [12.846, 10.075, 13.646], [8.919, 13.469, 5.624]]}}, "structure_relaxed_by_dft": {"cubic_cell_side_angstrom": 14.455, "positions_angstrom": {"Ge": [[14.401, 3.945, 1.256], [6.81, 12.469, 6.09], [2.568, 5.316, 3.127], [5.557, 14.129, 3.189], [11.311, 8.417, 12.95], [10.469, 8.447, 3.312], [12.511, 13.141, 2.736], [8.442, 1.228, 1.731], [11.837, 2.173, 3.026], [3.598, 8.066, 11.095], [11.145, 10.877, 10.464], [7.943, 5.043, 7.969], [8.748, 12.726, 8.953], [10.343, 8.211, 6.279], [5.318, 2.953, 8.097], [4.115, 8.925, 0.051], [3.855, 11.078, 3.071], [3.702, 0.94, 10.056], [12.661, 10.287, 1.524], [3.672, 12.854, 12.443]], "S": [[1.889, 12.162, 13.625], [1.355, 2.33, 1.869], [2.181, 6.655, 10.035], [5.308, 11.319, 12.22], [4.647, 0.264, 13.258], [10.3, 10.008, 4.891], [2.702, 6.37, 5.098], [5.543, 7.376, 11.984], [6.588, 2.38, 1.221], [5.71, 1.013, 9.107], [10.384, 11.271, 8.392], [12.58, 4.237, 2.536], [5.092, 13.731, 5.362], [10.174, 5.242, 7.842], [12.443, 7.15, 11.492], [4.643, 5.379, 2.202]], "Se": [[11.559, 4.214, 13.683], [3.637, 8.275, 7.549], [12.133, 2.424, 8.479], [9.899, 2.18, 11.057], [1.232, 5.531, 11.712], [1.104, 9.811, 5.164], [5.868, 10.568, 14.204], [12.736, 8.213, 2.639], [9.539, 2.406, 3.529], [8.548, 12.89, 11.295], [5.898, 6.219, 3.852], [9.675, 9.314, 11.519], [7.702, 13.492, 2.383], [12.344, 0.606, 1.332], [9.643, 0.938, 14.167], [13.119, 1.492, 4.913], [6.573, 11.995, 8.39], [14.391, 11.757, 2.225], [2.083, 2.261, 8.879], [10.16, 7.066, 0.095], [13.219, 13.728, 8.886], [1.38, 8.918, 7.335], [7.087, 3.309, 6.566], [1.832, 3.157, 3.851], [4.605, 5.275, 5.569], [10.786, 11.688, 1.984], [8.674, 8.447, 7.991], [5.018, 6.737, 14.055], [2.706, 11.531, 5.125], [7.299, 4.641, 10.214], [1.093, 6.038, 1.427], [3.628, 1.922, 12.209], [6.542, 10.212, 5.393], [0.964, 14.159, 13.892], [2.428, 9.143, 12.855], [13.377, 4.32, 9.126], [12.589, 8.069, 7.156], [13.31, 6.223, 5.864], [12.254, 13.774, 5.025], [8.157, 2.027, 12.597], [6.999, 7.052, 7.118], [9.91, 6.554, 4.63], [10.831, 3.426, 6.77], [6.204, 10.521, 3.115], [5.487, 2.057, 3.107], [3.805, 13.169, 1.892], [13.532, 14.115, 12.547], [10.863, 4.339, 11.494], [4.313, 9.56, 9.381], [13.814, 3.355, 13.502], [3.294, 2.673, 6.883], [9.078, 8.728, 1.366], [2.749, 9.238, 2.006], [14.271, 11.702, 8.613], [3.089, 13.122, 10.178], [14.239, 0.663, 10.5], [13.396, 10.137, 10.219], [9.131, 0.251, 7.709], [0.242, 5.012, 7.324], [5.032, 4.764, 9.625], [14.359, 7.147, 12.705], [10.857, 12.894, 11.728], [12.95, 10.03, 13.645], [8.914, 13.535, 5.671]]}}, "run_times": ["melt and quench on a learned NEP in LAMMPS, and an anneal on PET-MAD-S 1.6, 6 runs (100 atoms): 691 to 815 s each on 4 vCPUs (Intel Xeon).", "r²SCAN+rVV10 relaxation in VASP, 6 runs (100 atoms): 413 to 11,619 s each on 16 vCPUs (AMD EPYC, Intel Xeon).", "r²SCAN response to a field in VASP, 3 runs (100 atoms): 1,958 to 2,922 s each on 16 vCPUs (AMD EPYC).", "r²SCAN+rVV10 force constants in VASP, 3 runs (100 atoms): 510 to 875 s each on 16 vCPUs (AMD EPYC, Intel Xeon).", "r²SCAN+rVV10 elastic constants in VASP, 6 runs (100 atoms): 1,090 to 2,081 s each on 16 vCPUs (AMD EPYC, Intel Xeon).", "HSE06 levels in VASP, 4 runs (100 atoms): 179 to 2,008 s each on 16 vCPUs (AMD EPYC, Intel Xeon).", "r²SCAN optical spectrum in VASP, 4 runs (100 atoms): 537 to 2,023 s each on 16 vCPUs (AMD EPYC, Intel Xeon).", "r²SCAN response to a field in VASP, with no result: 118 s on 16 vCPUs (Intel Xeon)."]}